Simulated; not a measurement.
{"formula": "Pd2CuZn", "space_group": "P4/mmm", "property": "plasma frequency and Fermi velocity", "method": {"name": "r²SCAN", "program": "The DFT code and BoltzTraP2 26.3.1", "known_error": "In our tests on 28 metals, its plasma frequencies missed the measured ones by 13% in the median and were mostly too high, most of all in the magnets Fe and FeSn, at 1.7 and 2.6 times the measured."}, "notes": ["BoltzTraP2 interpolated the bands from 354 irreducible k-points. The sums over the Fermi surface are at 300 K, without spin–orbit coupling. The plasma frequency is Drude's, unscreened. All electrons are taken to have one mean free path λ, which isn't calculated. Correlations that make electrons heavier are left out."], "structure": {"cell": {"a": 3.006, "c": 5.982}, "sites": [["Pd", "2g", 0, 0, 0.2498], ["Cu", "1c", 0.5, 0.5, 0], ["Zn", "1d", 0.5, 0.5, 0.5]], "relaxed_in": "r²SCAN", "starting_structure": "a calculated one from the Open Quantum Materials Database"}, "values": {"plasma_frequency_eV": 5.79, "rms_fermi_velocity_1e5_m_per_s": 9.92, "resistivity_times_mean_free_path_1e-16_ohm_m2": 14.9, "lowest_plasma_frequency_eV": 5.63, "highest_plasma_frequency_eV": 5.87, "resistivity_times_mean_free_path_along_best_axis_1e-16_ohm_m2": 14.3, "resistivity_times_mean_free_path_along_worst_axis_1e-16_ohm_m2": 16.3}, "ground_state": {"method": "r²SCAN", "program": "dft", "energy_above_hull_meV_per_atom": 15, "magnetic_order": "none"}, "notes_on_the_results": {"notes": ["The plasma frequency is 5.87 eV in the ab plane and 5.63 along c, with a root mean square of 5.79. On their own k-mesh, these sums have 0.18 states per eV and atom at the Fermi level.", "The resistivity times λ is 14.3 × 10⁻¹⁶ Ω m² in the ab plane and 16.3 along c, with a harmonic mean of 14.9.", "The remaining notes are on the crystal's structure and ground state.", "The crystal lies 15 meV per atom above another structure of this formula, one from the Materials Project in space group Fm-3m."]}, "run_times": {"this_property": ["r²SCAN single point with band energies, 3 runs (4 atoms, 810 k-points): from 9 s (bands at 354 k-points) to 10 s (bands at 320 k-points) on 4 vCPUs (Intel Xeon), summing to 29 s.", "BoltzTraP2, band interpolation and Boltzmann transport, 2 runs (4 atoms, 4 bands): 13 s (135 irreducible k-points) and 15 s (354 irreducible k-points) on 4 vCPUs (AMD EPYC).", "Together these used 3.8 vCPU-minutes."]}}